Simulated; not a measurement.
{"formula": "Ba2TmCu3O7", "space_group": "Pmmm", "property": "relaxed structure and formation energy", "method": {"name": "r²SCAN", "program": "our DFT code", "known_error": "On compounds of trivalent lanthanides with 4f in the core in our tests, it missed measured volumes by 1.5% and five formation enthalpies by 0.1 eV per atom on average. Its competing phases and elements may have used any of our builds. Put on one zero, their energies agreed within 0.13 meV per atom in nine of ten, but about one magnetic run in fifty ended in another state."}, "notes": ["A learned potential took the relaxation's first steps, and DFT finished it. No distortion of lower symmetry was looked for, except any that an order of spins or orbitals brings, so the crystal may be unstable against one.", "The hull is built from a list of measured and predicted phases of these elements, in the same method. Most of those were relaxed by a learned potential and then loosely by DFT, which in a few left the potential's cell as it was.", "The states at the Fermi level are averaged over about 0.1 eV.", "A label such as Cu1 counts that element's sites, in the structure's order.", "The formation energy is relative to bcc Ba, hcp Tm (taken without spin, though weak 5d moments would lower that metal by about 25 meV per atom in r²SCAN with 4f frozen), fcc Cu and O₂ molecules.", "Our list of phases has no other structure of this formula, so none was compared.", "Tm is calculated as trivalent, with its 4f electrons held in the core, so their moment and levels are left out. Its PAW file is pslibrary's, regenerated with an added f projector that was set by agreement with VASP.", "Holding 4f in the core leaves false steps in formation energy from one lanthanide to the next. In our tests against measurement, and relative to La₂O₃, the sesquioxides in plain r²SCAN are bound too weakly by 0.4 eV for each Pr, 0.25 for Nd and 0.1 for Sm, and too strongly by up to 0.1 for Tb to Er and 0.2 for Tm. Gd's and Lu's, with 4f in the valence, are 0.15 and 0.2 too weak on that scale. The steps are smaller in alloys. The energy above the hull mostly cancels these steps. A frozen 4f shell overstates the lanthanides' contraction.", "Without a U, r²SCAN can turn an insulating oxide or halide with moments into a metal.", "r²SCAN can give a metal moments that are too large, or that the real one lacks, and can choose the wrong order."], "structure": {"cell": {"a": 3.798, "b": 3.854, "c": 11.609}, "sites": [["Ba", "2q", 0, 0, 0.3169], ["Tm", "1a", 0, 0, 0], ["Cu", "1h", 0.5, 0.5, 0.5], ["Cu", "2t", 0.5, 0.5, 0.1425], ["O", "1d", 0.5, 0, 0.5], ["O", "2r", 0, 0.5, 0.1187], ["O", "2s", 0.5, 0, 0.1193], ["O", "2t", 0.5, 0.5, 0.3405]], "relaxed_in": "r²SCAN", "before_relaxation": {"source": "a calculated one from the Materials Project", "space_group": "Pmmm", "cell": {"a": 3.822, "b": 3.926, "c": 11.738}, "sites": [["Ba", "2q", 0, 0, 0.3181], ["Tm", "1a", 0, 0, 0], ["Cu", "1h", 0.5, 0.5, 0.5], ["Cu", "2t", 0.5, 0.5, 0.1442], ["O", "1d", 0.5, 0, 0.5], ["O", "2r", 0, 0.5, 0.1175], ["O", "2s", 0.5, 0, 0.1193], ["O", "2t", 0.5, 0.5, 0.3383]]}}, "values": {"formation_energy_eV_per_atom": -2.077, "energy_above_hull_meV_per_atom": 14, "band_gap_eV": 0.0, "states_at_fermi_level_per_eV_per_atom": 0.19, "unenhanced_sommerfeld_coefficient_mJ_per_K2_per_mol_of_atoms": 0.45, "density_g_per_cm3": 7.29, "volume_Å3_per_atom": 13.07, "magnetic_order_without_4f_moments": "antiferromagnetic", "kind_of_order_is_decided_in_this_method": true, "net_moment_without_4f_moments_μB_per_formula_unit": 0.0, "dimensions_of_bonding": 3, "is_polar": false, "nearest_neighbours_Å": {"Cu–O": 1.85, "Tm–O": 2.35, "Ba–O": 2.72}, "neighbours": {"Ba": "10 O at 2.72 to 3.00 Å", "Tm": "8 O (4 at 2.35 and 4 at 2.37 Å) [TmO₈ cube]", "Cu1": "4 O (2 at 1.85 and 2 at 1.93 Å) [CuO₄ square]", "Cu2": "5 O (2 at 1.92, 2 at 1.95 and 1 at 2.30 Å) [CuO₅ square pyramid]", "O1": "2 Cu at 1.93 Å (180° apart) and 4 Ba at 2.85 Å", "O2 and O3": "2 Cu at 1.92 to 1.95 Å (163 to 164° apart), 2 Tm at 2.35 to 2.37 Å and 2 Ba at 2.98 to 3.00 Å", "O4": "2 Cu at 1.85 and 2.30 Å (180° apart) and 4 Ba at 2.72 Å"}, "shortest_distances_of_other_pairs_Å": {"Tm–Cu": 3.17, "Cu–Cu": 3.31, "Ba–Cu": 3.38, "Ba–Tm": 3.68, "Ba–Ba": 3.8, "Tm–Tm": 3.8}, "lowest_mixture_of_other_formulas": [{"formula": "Ba2TmCu4O8", "space_group": "Cmmm", "share_of_atoms": 0.513, "formation_energy_eV_per_atom": -1.915, "structure_is_from": "the Materials Project"}, {"formula": "Ba2Cu3O6", "space_group": "P2/m", "share_of_atoms": 0.188, "formation_energy_eV_per_atom": -1.609, "structure_is_from": "Alexandria"}, {"formula": "BaTm2CuO5", "space_group": "Pnma", "share_of_atoms": 0.154, "formation_energy_eV_per_atom": -3.068, "structure_is_from": "the Materials Project"}, {"formula": "Ba4TmCu3O9", "space_group": "Pm-3n", "share_of_atoms": 0.145, "formation_energy_eV_per_atom": -2.301, "structure_is_by_analogy": true}], "energy_above_that_mixture_meV_per_atom": 14}, "measured": ["The measured superconducting critical temperature is 91.5 K (quoted by Teplov et al., arXiv:cond-mat/9705061, 1997)."], "notes_on_the_results": {"notes": ["Through its 10 O, Ba shares faces with 4 Ba, 1 Tm and 4 Cu, edges with 1 Ba and 4 Cu, and corners with 6 Ba and 4 Tm. Through its 8 O, Tm shares faces with 2 Ba, edges with 4 Tm and 8 Cu, and corners with 8 Ba. Through its 4 O, Cu1 shares edges with 8 Ba, and corners with 4 Cu (Cu–O–Cu 180°). Through its 5 O, Cu2 shares faces with 4 Ba, edges with 4 Tm, and corners with 5 Cu (Cu–O–Cu 163 to 180°).", "The relaxed crystal is itself among the listed phases, one from the Materials Project, and the Materials Project or the COD lists a sample in its space group."]}, "run_times": {"relaxation_and_ground_state": ["Our DFT code, r²SCAN single point, 7 runs (13 atoms): from 16 s (144 k-points, light settings) to 49 s (144 k-points, spin-polarised, light settings) on 4 vCPUs (AMD EPYC), summing to 3.8 min.", "Our DFT code, r²SCAN single point, 7 runs (26 atoms, spin-polarised): from 17 s (72 k-points, light settings) to 35 s (243 k-points) on 16 vCPUs (AMD EPYC), summing to 2.6 min.", "Our DFT code, r²SCAN relaxation, 5 runs (spin-polarised): from 22 s to 35 s (both of those: 13 atoms, 240 k-points, 4 steps) on 16 vCPUs (AMD EPYC), summing to 2.4 min.", "Our DFT code, r²SCAN single point with band energies (26 atoms, 243 k-points, bands at 110 k-points, spin-polarised): 65 s on 16 vCPUs (AMD EPYC).", "Together these used 1.9 vCPU-hours."]}}